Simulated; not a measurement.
{"formula": "Ni3AgO", "space_group": "Pm-3m", "property": "optical response and colour of a metal", "method": {"name": "r²SCAN", "program": "dft", "known_error": "In our tests on 21 metals, its reflectance near 633 nm missed the measured one by 4 percentage points in the median, but by 19 to 28 in copper, TiN and AuAl₂, and in an earlier test by 38 in VN."}, "notes": ["The spectrum is that of independent particles, without local fields or spin–orbit coupling. The free electrons' damping isn't calculated, but taken as 0.1 eV. The transitions between bands are smeared by 0.1 eV, and their lifetimes, which would smooth peaks and dips, are left out.", "A reflectance is a flat surface's at normal incidence, and the colour is that of its mirror reflection in daylight. They and ε are means over polarisations. The film is free-standing and has that mean ε, and the sunlight is AM1.5G. The sphere is far smaller than the wavelength, and a value for a range is a mean over photon energy.", "The lowest plasmon is taken as the first energy at which ε₁ rises through zero with an ε₂ under 2, or under 5 if that zero is sharp."], "caution": "Some of these results are doubtful; see the notes after them.", "structure": {"cell": {"a": 3.842}, "sites": [["Ni", "3c", 0, 0.5, 0.5], ["Ag", "1a", 0, 0, 0], ["O", "1b", 0.5, 0.5, 0.5]], "relaxed_in": "r²SCAN", "starting_structure": "a calculated one from the Alexandria database"}, "values": {"unscreened_plasma_energy_of_free_electrons_eV": 3.11, "polarisation_of_plasmon_and_onset": "in the direction in which the crystal conducts best", "lowest_plasmon_eV": null, "interband_onset_eV": null, "reflectance_percent": {"450 nm": 43, "550 nm": 41, "633 nm": 43, "650 nm": 44}, "permittivity_at_633_nm": {"ε1": 2.7, "ε2": 13}, "interband_ε2": {"0.5 eV": 33, "0.75 eV": 24, "1 eV": 19, "1.25 eV": 15, "1.5 eV": 14, "2 eV": 12, "3 eV": 12, "5 eV": 6.2}, "colour_CIELAB": {"L*": 70, "a*": 2, "b*": -2, "C*": 3}, "sunlight_absorbed_by_an_opaque_piece_percent": 52, "daylight_through_a_10_nm_film_percent": 35, "width_of_hyperbolic_range_eV": null, "absorption_of_a_small_sphere_in_water_um2_per_um3": {"400 to 700 nm": 16, "700 to 1350 nm": 8.4}, "mean_interband_ε2_from_800_to_2500_nm": 20}, "ground_state": {"method": "r²SCAN", "program": "dft", "energy_above_hull_meV_per_atom": 305, "magnetic_order": "antiferromagnetic"}, "notes_on_the_results": {"notes": ["The free electrons' plasma energy is 3.11 eV (3.6 at 35° from b, 3.6 at 43° from c and 1.7 at 55° from c). The plasmon is given for light polarised in the direction in which the crystal conducts best. That polarisation's ε₁ first rises through zero at 1.32 eV, but with an ε₂ of 12 that is too damped to count as a plasmon. That polarisation has no plasmon up to 24 eV.", "For light polarised in the direction in which the crystal conducts best, the ε₂ of the transitions between bands is already over 1 at 0.3 eV, the lowest energy that is looked at, so no onset is given.", "At 633 nm, by axis, ε is 0.05 + 18i at 55° from c, 4.0 + 11i at 35° from a and 4.0 + 11i at 45° from b. Depending on the polarisation, the reflectance runs from 38 to 52%, a contrast of 14 points.", "The absorption of a small sphere of it in water has no strong, clear peak between 0.5 and 5 eV, but rises to 79 μm² per μm³ by 5 eV. The sphere's plasmon needs ε₁ near −3.5 and a small ε₂.", "From 0.3 eV, the lowest energy that is looked at, to 1.31 eV, ε₁ is negative for one polarisation and positive for another, and that is the widest of several such stretches. But to count as hyperbolic it has to be larger in size than ε₂ in both, and no such range is 0.05 eV wide. Within that stretch it comes nearest at 0.92 eV, where ε is −12 + 19i at 36° from a and 12 + 26i at 55° from a.", "r²SCAN puts the filled d bands of Ag too high, so any transitions from them begin too low, in a true metal by some tenths of an eV. These are the figures of the magnetic order that is given, and can change much with that order. The plasma energy and colour can be far off if the moments are false. Its magnetic order, with its orbitals, has less symmetry than the structure, and so adds to any difference between polarisations. Domains, or warmth, would average that part out.", "The order of its spins splits polarisations that the structure makes alike, so its contrast between polarisations and any hyperbolic range may owe something to that order, and aren't given as values.", "The remaining notes are on the crystal's structure and ground state.", "DFT often gives a metal weak moments that the real one lacks, so this one's may not be real.", "In its magnetic order, a distortion strains the crystal by up to 1.9%, which is averaged out in the structure that is given."]}, "run_times": {"this_property": ["r²SCAN single point with independent-particle optics (10 atoms, 9×9×9 k-mesh, 148 bands, k·p interpolation between the k-points, spin-polarised): 79 s on 16 vCPUs (AMD EPYC)."]}}